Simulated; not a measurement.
{"series": "Core levels after adsorption of HCHO on bare silicides and aluminides", "what_changes": "the compound", "about": "These values are gathered from the members' own records, and the series may have further members that aren't given here. A pair of members is compared in the methods that have both. The methods disagree on it if two put it in opposite orders, each by more than any stated margin, and it's otherwise too close to tell if one is within that margin. Signs are counted likewise. A percentage is null where the mean size is within the margin. Agreement between methods doesn't show that they're right.", "quantities": [{"quantity": "O 1s binding energy from the Fermi level, in eV", "methods_and_checks": ["Plane-wave PAW DFT in VASP 6.6.1, as the difference of total energies with and without a core hole, corrected on a surface for the hole's periodic images. Each functional takes the same structure, which r²SCAN+rVV10 in our DFT code relaxed, mostly from a learned potential's proposal. Each element's binding energies are tied to one measured line, so the functionals' agreement on their size shows little, and it's their changes between members that test them. The runs have a frozen core, and on our test molecules r²SCAN's 2p shifts of Al, Si, P and S were on average 6 to 7% larger than all-electron PySCF's, by up to 0.6 eV, and some metals' were off by as large a share or more. A small shift whose initial- and final-state parts nearly cancel can be off by a larger one. A member with unlike atoms of an element gives the sort that its note names. Unless the quantity names an element, that atom can be of another element from one member to the next, as the one that binds comes first. Outside metals each face has its own zero, its vacuum level, so a change of binding energy between faces includes that of their potentials, and spectra wouldn't show it as it stands. Members can differ in their site and coverage, and their own records have the known errors."], "members": [{"member": "bare C54-TiSi₂(001)", "note": "1s of O in HCHO, bonded to C, and to Si and Ti of the surface; its sort is unchecked against measurements", "r²SCAN": 531.96, "RPBE": 531.9, "PBEsol": 532.08}, {"member": "bare CoSi₂(111), ending in a Si–Co–Si trilayer", "note": "1s of O in HCHO, bonded to C, and to Si and Co of the surface; its sort is unchecked against measurements", "r²SCAN": 531.45, "RPBE": 531.47, "PBEsol": 531.67}, {"member": "bare NiSi(010), in the setting Pnma, whose b is the shortest axis", "note": "1s of O in HCHO, bonded to C, and to Si of the surface; its sort is unchecked against measurements", "r²SCAN": 531.05, "RPBE": 531.07, "PBEsol": 531.21}, {"member": "bare NiAl(110)", "note": "1s of O in HCHO, bonded to C, and to 2 Al of the surface; its sort is unchecked against measurements", "r²SCAN": 531.19, "RPBE": 531.21, "PBEsol": 531.38}, {"member": "bare RuAl(110)", "note": "1s of O in HCHO, bonded to C, and to Al and Ru of the surface; its sort is unchecked against measurements", "r²SCAN": 531.12, "RPBE": 531.15, "PBEsol": 531.31}], "agreement": {"margin": 0.1, "all methods": {"on_each_member's_sign": {"agree": 5, "disagree": 0}, "on_each_pair's_order": {"agree": 8, "disagree": 0, "too_close_to_tell": 2}}, "RPBE against r²SCAN": {"on_each_member's_sign": {"agree": 5, "disagree": 0}, "on_each_pair's_order": {"agree": 8, "disagree": 0, "too_close_to_tell": 2}, "mean_difference": 0.006, "mean_absolute_difference_as_percent_of_the_mean_size": 0.0, "mean_absolute_difference_in_changes_between_members_as_percent_of_their_mean_size": 8.4}, "PBEsol against r²SCAN": {"on_each_member's_sign": {"agree": 5, "disagree": 0}, "on_each_pair's_order": {"agree": 8, "disagree": 0, "too_close_to_tell": 2}, "mean_difference": 0.176, "mean_absolute_difference_as_percent_of_the_mean_size": 0.0, "mean_absolute_difference_in_changes_between_members_as_percent_of_their_mean_size": 10.7}}}, {"quantity": "shift from free HCHO's O bonded to C, in eV", "methods_and_checks": ["Plane-wave PAW DFT in VASP 6.6.1, as the difference of total energies with and without a core hole, corrected on a surface for the hole's periodic images. Each functional takes the same structure, which r²SCAN+rVV10 in our DFT code relaxed, mostly from a learned potential's proposal. Each element's binding energies are tied to one measured line, so the functionals' agreement on their size shows little, and it's their changes between members that test them. The runs have a frozen core, and on our test molecules r²SCAN's 2p shifts of Al, Si, P and S were on average 6 to 7% larger than all-electron PySCF's, by up to 0.6 eV, and some metals' were off by as large a share or more. A small shift whose initial- and final-state parts nearly cancel can be off by a larger one. A member with unlike atoms of an element gives the sort that its note names. Unless the quantity names an element, that atom can be of another element from one member to the next, as the one that binds comes first. Outside metals each face has its own zero, its vacuum level, so a change of binding energy between faces includes that of their potentials, and spectra wouldn't show it as it stands. Members can differ in their site and coverage, and their own records have the known errors."], "members": [{"member": "bare C54-TiSi₂(001)", "note": "1s of O in HCHO, bonded to C, and to Si and Ti of the surface; counted from free HCHO's O bonded to C; its sort is unchecked against measurements", "r²SCAN": -3.72, "RPBE": -3.89, "PBEsol": -3.69}, {"member": "bare CoSi₂(111), ending in a Si–Co–Si trilayer", "note": "1s of O in HCHO, bonded to C, and to Si and Co of the surface; counted from free HCHO's O bonded to C; its sort is unchecked against measurements", "r²SCAN": -2.7, "RPBE": -2.93, "PBEsol": -2.74}, {"member": "bare NiSi(010), in the setting Pnma, whose b is the shortest axis", "note": "1s of O in HCHO, bonded to C, and to Si of the surface; counted from free HCHO's O bonded to C; its sort is unchecked against measurements", "r²SCAN": -3.67, "RPBE": -3.85, "PBEsol": -3.67}, {"member": "bare NiAl(110)", "note": "1s of O in HCHO, bonded to C, and to 2 Al of the surface; counted from free HCHO's O bonded to C; its sort is unchecked against measurements", "r²SCAN": -3.43, "RPBE": -3.63, "PBEsol": -3.41}, {"member": "bare RuAl(110)", "note": "1s of O in HCHO, bonded to C, and to Al and Ru of the surface; counted from free HCHO's O bonded to C; its sort is unchecked against measurements", "r²SCAN": -3.58, "RPBE": -3.73, "PBEsol": -3.5}], "agreement": {"margin": 0.1, "all methods": {"on_each_member's_sign": {"agree": 5, "disagree": 0}, "on_each_pair's_order": {"agree": 7, "disagree": 0, "too_close_to_tell": 3}}, "RPBE against r²SCAN": {"on_each_member's_sign": {"agree": 5, "disagree": 0}, "on_each_pair's_order": {"agree": 7, "disagree": 0, "too_close_to_tell": 3}, "mean_difference": -0.186, "mean_absolute_difference_as_percent_of_the_mean_size": 5.4, "mean_absolute_difference_in_changes_between_members_as_percent_of_their_mean_size": 8.3}, "PBEsol against r²SCAN": {"on_each_member's_sign": {"agree": 5, "disagree": 0}, "on_each_pair's_order": {"agree": 7, "disagree": 0, "too_close_to_tell": 3}, "mean_difference": 0.018, "mean_absolute_difference_as_percent_of_the_mean_size": 1.0, "mean_absolute_difference_in_changes_between_members_as_percent_of_their_mean_size": 11.8}}}, {"quantity": "C 1s binding energy from the Fermi level, in eV", "methods_and_checks": ["Plane-wave PAW DFT in VASP 6.6.1, as the difference of total energies with and without a core hole, corrected on a surface for the hole's periodic images. Each functional takes the same structure, which r²SCAN+rVV10 in our DFT code relaxed, mostly from a learned potential's proposal. Each element's binding energies are tied to one measured line, so the functionals' agreement on their size shows little, and it's their changes between members that test them. The runs have a frozen core, and on our test molecules r²SCAN's 2p shifts of Al, Si, P and S were on average 6 to 7% larger than all-electron PySCF's, by up to 0.6 eV, and some metals' were off by as large a share or more. A small shift whose initial- and final-state parts nearly cancel can be off by a larger one. A member with unlike atoms of an element gives the sort that its note names. Unless the quantity names an element, that atom can be of another element from one member to the next, as the one that binds comes first. Outside metals each face has its own zero, its vacuum level, so a change of binding energy between faces includes that of their potentials, and spectra wouldn't show it as it stands. Members can differ in their site and coverage, and their own records have the known errors."], "members": [{"member": "bare C54-TiSi₂(001)", "note": "1s of C in HCHO, bonded to 2 H and O, and to Si of the surface; its sort is unchecked against measurements", "r²SCAN": 285.62, "RPBE": 285.57, "PBEsol": 285.65}, {"member": "bare CoSi₂(111), ending in a Si–Co–Si trilayer", "note": "1s of C in HCHO, bonded to 2 H and O, and to Si of the surface; its sort is unchecked against measurements", "r²SCAN": 284.99, "RPBE": 285.02, "PBEsol": 285.1}, {"member": "bare NiSi(010), in the setting Pnma, whose b is the shortest axis", "note": "1s of C in HCHO, bonded to 2 H and O, and to Si of the surface; its sort is unchecked against measurements", "r²SCAN": 285.05, "RPBE": 285.06, "PBEsol": 285.11}, {"member": "bare NiAl(110)", "note": "1s of C in HCHO, bonded to 2 H and O, and to Ni of the surface; its sort is unchecked against measurements", "r²SCAN": 284.39, "RPBE": 284.44, "PBEsol": 284.53}, {"member": "bare RuAl(110)", "note": "1s of C in HCHO, bonded to 2 H and O, and to 2 Ru of the surface; its sort is unchecked against measurements", "r²SCAN": 285.57, "RPBE": 285.59, "PBEsol": 285.68}], "agreement": {"margin": 0.1, "all methods": {"on_each_member's_sign": {"agree": 5, "disagree": 0}, "on_each_pair's_order": {"agree": 8, "disagree": 0, "too_close_to_tell": 2}}, "RPBE against r²SCAN": {"on_each_member's_sign": {"agree": 5, "disagree": 0}, "on_each_pair's_order": {"agree": 8, "disagree": 0, "too_close_to_tell": 2}, "mean_difference": 0.012, "mean_absolute_difference_as_percent_of_the_mean_size": 0.0, "mean_absolute_difference_in_changes_between_members_as_percent_of_their_mean_size": 7.2}, "PBEsol against r²SCAN": {"on_each_member's_sign": {"agree": 5, "disagree": 0}, "on_each_pair's_order": {"agree": 8, "disagree": 0, "too_close_to_tell": 2}, "mean_difference": 0.09, "mean_absolute_difference_as_percent_of_the_mean_size": 0.0, "mean_absolute_difference_in_changes_between_members_as_percent_of_their_mean_size": 8.9}}}, {"quantity": "shift from free HCHO's C bonded to 2 H and O, in eV", "methods_and_checks": ["Plane-wave PAW DFT in VASP 6.6.1, as the difference of total energies with and without a core hole, corrected on a surface for the hole's periodic images. Each functional takes the same structure, which r²SCAN+rVV10 in our DFT code relaxed, mostly from a learned potential's proposal. Each element's binding energies are tied to one measured line, so the functionals' agreement on their size shows little, and it's their changes between members that test them. The runs have a frozen core, and on our test molecules r²SCAN's 2p shifts of Al, Si, P and S were on average 6 to 7% larger than all-electron PySCF's, by up to 0.6 eV, and some metals' were off by as large a share or more. A small shift whose initial- and final-state parts nearly cancel can be off by a larger one. A member with unlike atoms of an element gives the sort that its note names. Unless the quantity names an element, that atom can be of another element from one member to the next, as the one that binds comes first. Outside metals each face has its own zero, its vacuum level, so a change of binding energy between faces includes that of their potentials, and spectra wouldn't show it as it stands. Members can differ in their site and coverage, and their own records have the known errors."], "members": [{"member": "bare C54-TiSi₂(001)", "note": "1s of C in HCHO, bonded to 2 H and O, and to Si of the surface; counted from free HCHO's C bonded to 2 H and O; its sort is unchecked against measurements", "r²SCAN": -5.26, "RPBE": -5.24, "PBEsol": -5.1}, {"member": "bare CoSi₂(111), ending in a Si–Co–Si trilayer", "note": "1s of C in HCHO, bonded to 2 H and O, and to Si of the surface; counted from free HCHO's C bonded to 2 H and O; its sort is unchecked against measurements", "r²SCAN": -4.35, "RPBE": -4.4, "PBEsol": -4.29}, {"member": "bare NiSi(010), in the setting Pnma, whose b is the shortest axis", "note": "1s of C in HCHO, bonded to 2 H and O, and to Si of the surface; counted from free HCHO's C bonded to 2 H and O; its sort is unchecked against measurements", "r²SCAN": -4.87, "RPBE": -4.88, "PBEsol": -4.74}, {"member": "bare NiAl(110)", "note": "1s of C in HCHO, bonded to 2 H and O, and to Ni of the surface; counted from free HCHO's C bonded to 2 H and O; its sort is unchecked against measurements", "r²SCAN": -5.43, "RPBE": -5.42, "PBEsol": -5.25}, {"member": "bare RuAl(110)", "note": "1s of C in HCHO, bonded to 2 H and O, and to 2 Ru of the surface; counted from free HCHO's C bonded to 2 H and O; its sort is unchecked against measurements", "r²SCAN": -4.32, "RPBE": -4.3, "PBEsol": -4.11}], "agreement": {"margin": 0.1, "all methods": {"on_each_member's_sign": {"agree": 5, "disagree": 0}, "on_each_pair's_order": {"agree": 9, "disagree": 0, "too_close_to_tell": 1}}, "RPBE against r²SCAN": {"on_each_member's_sign": {"agree": 5, "disagree": 0}, "on_each_pair's_order": {"agree": 9, "disagree": 0, "too_close_to_tell": 1}, "mean_difference": -0.002, "mean_absolute_difference_as_percent_of_the_mean_size": 0.5, "mean_absolute_difference_in_changes_between_members_as_percent_of_their_mean_size": 5.4}, "PBEsol against r²SCAN": {"on_each_member's_sign": {"agree": 5, "disagree": 0}, "on_each_pair's_order": {"agree": 9, "disagree": 0, "too_close_to_tell": 1}, "mean_difference": 0.148, "mean_absolute_difference_as_percent_of_the_mean_size": 3.1, "mean_absolute_difference_in_changes_between_members_as_percent_of_their_mean_size": 11.2}}}, {"quantity": "shift from the substrate's own line, of a surface atom that the species has changed, in eV", "methods_and_checks": ["Plane-wave PAW DFT in VASP 6.6.1, as the difference of total energies with and without a core hole, corrected on a surface for the hole's periodic images. Each functional takes the same structure, which r²SCAN+rVV10 in our DFT code relaxed, mostly from a learned potential's proposal. Each element's binding energies are tied to one measured line, so the functionals' agreement on their size shows little, and it's their changes between members that test them. The runs have a frozen core, and on our test molecules r²SCAN's 2p shifts of Al, Si, P and S were on average 6 to 7% larger than all-electron PySCF's, by up to 0.6 eV, and some metals' were off by as large a share or more. A small shift whose initial- and final-state parts nearly cancel can be off by a larger one. A member with unlike atoms of an element gives the sort that its note names. Unless the quantity names an element, that atom can be of another element from one member to the next, as the one that binds comes first. Outside metals each face has its own zero, its vacuum level, so a change of binding energy between faces includes that of their potentials, and spectra wouldn't show it as it stands. Members can differ in their site and coverage, and their own records have the known errors."], "members": [{"member": "bare C54-TiSi₂(001)", "note": "2p3/2 of surface Ti bonded to 7 Si, and to O of the species; its sort is unchecked against measurements", "r²SCAN": 0.58, "RPBE": 0.54, "PBEsol": 0.54}, {"member": "bare CoSi₂(111), ending in a Si–Co–Si trilayer", "note": "2p3/2 of surface Co bonded to 7 Si, and to O of the species; its sort is unchecked against measurements", "r²SCAN": -0.39, "RPBE": -0.39, "PBEsol": -0.37}, {"member": "bare NiSi(010), in the setting Pnma, whose b is the shortest axis", "note": "2p3/2 of surface Si bonded to 4 Ni and Si, and to O of the species; its sort is unchecked against measurements", "r²SCAN": 0.18, "RPBE": 0.14, "PBEsol": 0.14}, {"member": "bare NiAl(110)", "note": "2p3/2 of surface Ni bonded to 6 Al and 3 Ni, and to C of the species; its sort is unchecked against measurements", "r²SCAN": 0.17, "RPBE": 0.14, "PBEsol": 0.12}, {"member": "bare RuAl(110)", "note": "3d5/2 of surface Ru bonded to 6 Al and 4 Ru, and to C and O of the species; its sort is unchecked against measurements", "r²SCAN": 0.31, "RPBE": 0.29, "PBEsol": 0.3}], "agreement": {"margin": 0.1, "all methods": {"on_each_member's_sign": {"agree": 5, "disagree": 0}, "on_each_pair's_order": {"agree": 9, "disagree": 0, "too_close_to_tell": 1}}, "RPBE against r²SCAN": {"on_each_member's_sign": {"agree": 5, "disagree": 0}, "on_each_pair's_order": {"agree": 9, "disagree": 0, "too_close_to_tell": 1}, "mean_difference": -0.026, "mean_absolute_difference_as_percent_of_the_mean_size": 8.0, "mean_absolute_difference_in_changes_between_members_as_percent_of_their_mean_size": 4.8}, "PBEsol against r²SCAN": {"on_each_member's_sign": {"agree": 5, "disagree": 0}, "on_each_pair's_order": {"agree": 9, "disagree": 0, "too_close_to_tell": 1}, "mean_difference": -0.024, "mean_absolute_difference_as_percent_of_the_mean_size": 9.8, "mean_absolute_difference_in_changes_between_members_as_percent_of_their_mean_size": 8.2}}}]}